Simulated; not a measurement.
{"property": "segregation of a dopant, solute or vacancy to a planar fault", "host": "Au", "host_structure": "fcc", "fault": "intrinsic stacking fault on (1 1 1)", "guest": "Y on a site of Au", "series": ["Guests on sites of Au at the intrinsic stacking fault on (1 1 1) in fcc Au"], "definition": "A segregation energy is that of the cell with the guest at a site, less that with it at the reference, 13.1 Å from the fault's middle. A negative one means that the fault binds the guest.", "method": "r²SCAN in VASP 6.6.1, with plane waves and PAW, in a fixed periodic cell of 132 sites, in which the faults lie 26 Å apart and the guest 10.1 Å from its images. The learned potential PET-MAD, which knows no charge, relaxed 15 starts, with the guest or its neighbours pushed off each site. r²SCAN relaxed every atom, from each ideal site, with no shake to break a start's symmetry. It took the PAW files Au and Y_sv, and our own optimiser moved the atoms. Any Bader charges are critic2's, on VASP's grid, and any moments are within the PAW spheres. The plane waves had a cutoff of 350 eV, with Gaussian smearing of 0.2 eV, and energies are taken to zero width. It was relaxed on 4×4×1 k-points, and its energy is on 6×6×2. Each final structure was run with and without spin, on the coarser mesh, and the lower state kept. PBEsol and RPBE repeated the main sites as single points on r²SCAN's structures, at 350 and 350 eV. The structures were scaled by 0.989 for PBEsol and 1.017 for RPBE, which brings the pure host to that functional's own volume. There is no spin–orbit coupling, and no vibration or temperature. Neighbours are listed out to 3.56 Å, or to 1.22 times the nearest one's distance if that is more. The clean fault's and the perfect crystal's values are from smaller cells, with their own meshes and cutoffs.", "known_errors": "No segregation energy has been checked directly. The changes that they imply in an intrinsic fault's energy missed their check against four measured alloys of Cu and Ag, with 5 to 10% of solute: all fell, as measured, but the median error was 75% (8 mJ/m²), and the three of Cu fell too far. Wider or longer cells, or denser k-meshes, moved the energies of ten substitutional solutes in nonmagnetic elemental metals by 0.005 eV (5%) on average, and at most by 0.02. Larger cells weren't tried in compounds. A search with three times the starts and no symmetry changed one of 13 cases drawn at random, none of them an interstitial, by over 0.01 eV. That was Ni in TiN, by 0.06, which can leave its site in several directions. A metal's expansion is an estimate, corrected by the finer mesh's stress and a guessed stiffness, and can differ by 0.05 Å from its relaxed structure's. Any checks and tests that are quoted were made in another program, our DFT code, on like cells. On six nonmagnetic solutes in metals, the two programs' segregation energies differed on average by 0.005 eV (6%) in r²SCAN, and 0.006 (9%) in PBEsol and RPBE.", "segregation_energy_on_the_site_nearest_the_fault's_middle_eV": {"r2SCAN": -0.032, "PBEsol": -0.031, "RPBE": -0.028}, "agreement": "The methods agree on the sign. They span 0.004, or 13% of their mean size.", "sites": [{"height_ang": -1.2, "segregation_energy_eV": {"r2SCAN": -0.032, "PBEsol": -0.031, "RPBE": -0.028}, "r2SCAN": {"without_the_guest": {"stacking": "hexagonal", "neighbours_ang": "6 Au at 2.918, 3 Au at 2.926, 3 Au at 2.936"}, "neighbours_ang": "6 Au at 2.955, 3 Au at 2.980, 3 Au at 2.987", "move_off_the_site_ang": 0.02, "bader_charge_e": 1.8, "segregation_on_the_coarser_mesh_eV": -0.049}}, {"height_ang": -3.59, "segregation_energy_eV": {"r2SCAN": -0.026, "PBEsol": -0.023, "RPBE": -0.023}, "r2SCAN": {"without_the_guest": {"stacking": "cubic", "neighbours_ang": "9 Au at 2.918, 3 Au at 2.926"}, "neighbours_ang": "6 Au at 2.950, 3 Au at 2.970, 3 Au at 2.978", "move_off_the_site_ang": 0.02, "bader_charge_e": 1.8, "segregation_on_the_coarser_mesh_eV": -0.035}}, {"height_ang": -5.98, "segregation_energy_eV": {"r2SCAN": 0.001}, "r2SCAN": {"without_the_guest": {"stacking": "cubic", "neighbours_ang": "12 Au at 2.918"}, "neighbours_ang": "6 Au at 2.950, 6 Au at 2.970", "move_off_the_site_ang": 0.0, "bader_charge_e": 1.8, "segregation_on_the_coarser_mesh_eV": -0.002}}, {"height_ang": -10.74, "segregation_energy_eV": {"r2SCAN": 0.002}, "r2SCAN": {"without_the_guest": {"stacking": "cubic", "neighbours_ang": "12 Au at 2.918"}, "neighbours_ang": "6 Au at 2.950, 6 Au at 2.970", "move_off_the_site_ang": 0.0, "bader_charge_e": 1.8, "segregation_on_the_coarser_mesh_eV": 0.002}}, {"height_ang": -13.13, "role": "the reference", "stands_at_eV": 0.0, "r2SCAN": {"without_the_guest": {"stacking": "cubic", "neighbours_ang": "12 Au at 2.918"}, "neighbours_ang": "6 Au at 2.950, 6 Au at 2.970", "move_off_the_site_ang": 0.0, "bader_charge_e": 1.8}}], "change_in_the_fault's_energy_for_each_percent_of_those_sites_mJ_per_m2": {"about": "It's an estimate for dilute guests spread at random, with no segregation. One part sums the energies on the 6 atomic planes of Au nearest the fault, and is uncertain by about 0.7, from the reference alone. The other is from the fault's own stress, as each per cent changes the lattice by +0.162%, taken as alike along all axes.", "r2SCAN": 0.1, "its_parts": {"from_the_sites": -2.5, "from_the_lattice": 2.6}}, "relaxation_volume_at_the_reference_from_the_cell's_pressure_r2SCAN_ang3": 8.5, "clean_fault_r2SCAN": {"energy_mJ_per_m2": 30.9, "expansion_along_the_normal_ang": 0.04, "volume_for_each_site_ang3": 17.6}, "perfect_crystal_r2SCAN": {"space_group": "Fm-3m (225)", "unstrained_cell_to_which_the_indices_refer": {"a_ang": 4.127, "b_ang": 4.127, "c_ang": 4.127, "alpha": 90.0, "beta": 90.0, "gamma": 90.0}, "bulk_modulus_at_fixed_shape_and_sites_GPa": 155}, "structures_r2SCAN": {"about": "The atoms are those nearest the guest, in Å from it, with z along the fault's normal.", "cell_ang": [[8.754, -5.054, 0.0], [0.0, 10.108, 0.0], [0.0, 0.0, 26.255]], "at_a_height_of_-1.2_ang": ["Y 0.000 0.000 0.000", "Au 1.494 2.550 -0.015", "Au 2.955 0.019 -0.015", "Au -1.461 -2.569 -0.015", "Au 1.461 -2.569 -0.015", "Au -2.955 0.019 -0.015", "Au -1.494 2.550 -0.015", "Au 1.485 0.857 2.437", "Au 0.000 -1.714 2.437", "Au -1.485 0.857 2.437", "Au 1.478 0.853 -2.452", "Au 0.000 -1.707 -2.452", "Au -1.478 0.853 -2.452", "Au -2.892 -1.670 2.396", "Au 2.892 -1.670 2.396", "Au 0.000 3.339 2.396", "Au -2.891 -1.669 -2.409", "Au 2.891 -1.669 -2.409", "Au 0.000 3.339 -2.409", "Au 0.000 0.000 4.807", "Au -4.360 -2.517 -0.016", "Au 0.000 5.034 -0.016", "Au 4.360 -2.517 -0.016", "Au 1.454 -4.237 2.406", "Au -2.942 3.378 2.406", "Au 1.450 -4.238 -2.428", "Au -2.945 3.375 -2.428", "Au -1.458 -0.842 -4.823", "Au 0.000 1.684 -4.823", "Au 1.458 -0.842 -4.823"], "at_the_reference": ["Y 0.000 0.000 0.000", "Au 1.475 2.555 0.000", "Au 2.950 0.000 0.000", "Au -1.475 -2.555 0.000", "Au 1.475 -2.555 0.000", "Au -2.950 0.000 0.000", "Au -1.475 2.555 0.000", "Au 1.482 0.855 -2.428", "Au -1.482 -0.855 2.428", "Au 1.482 -0.855 2.428", "Au 0.000 -1.711 -2.428", "Au 0.000 1.711 2.428", "Au -1.482 0.855 -2.428", "Au 2.901 1.675 2.394", "Au -2.901 -1.675 -2.394", "Au 0.000 -3.350 2.394", "Au 2.901 -1.675 -2.394", "Au -2.901 1.675 2.394", "Au 0.000 3.350 -2.394", "Au -4.377 -2.527 0.000", "Au 0.000 5.054 0.000", "Au -4.377 2.527 0.000", "Au 2.939 -3.375 2.401", "Au 1.453 -4.232 -2.401", "Au -1.453 4.232 2.401", "Au -2.939 3.375 -2.401", "Au 1.458 0.842 4.796", "Au -1.458 -0.842 -4.796", "Au 0.000 -1.683 4.796", "Au 1.458 -0.842 -4.796"]}, "run_times": ["r²SCAN relaxation of the perfect crystal, in VASP (1 atoms): 424 s on 16 vCPUs (AMD EPYC).", "r²SCAN relaxation of a fault, with single points of it and of the perfect crystal, in VASP (11 atoms): 1,993 s on 32 vCPUs (AMD EPYC).", "a search of a guest's sites and forms on the learned potential PET-MAD (132 atoms): 42 s on 16 vCPUs (AMD EPYC).", "r²SCAN runs of the wide cell without a guest, in VASP, 2 runs (132 atoms): 3,376 to 7,513 s each on 32 vCPUs (AMD EPYC).", "r²SCAN relaxation and single point of a guest at one site, in VASP, 5 runs (132 atoms): 6,770 to 9,307 s each on 32 vCPUs (AMD EPYC, Intel Xeon).", "PBEsol search for the perfect crystal's volume, in VASP (1 atoms): 59 s on 16 vCPUs (Intel Xeon).", "PBEsol single points on r²SCAN's structures, in VASP, 3 runs (132 atoms): 3,128 to 3,611 s each on 32 vCPUs (AMD EPYC).", "RPBE search for the perfect crystal's volume, in VASP (1 atoms): 77 s on 16 vCPUs (Intel Xeon).", "RPBE single points on r²SCAN's structures, in VASP, 3 runs (132 atoms): 3,378 to 4,556 s each on 32 vCPUs (AMD EPYC, Intel Xeon)."]}